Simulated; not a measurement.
{"material": "amorphous Al₀.₉Y₀.₁O₁.₅ on monolayer MoS₂", "family": "amorphous insulators on monolayer channels", "design": {"channel": "MoS2", "host": "Al", "guest": "Y", "share": 0.1, "nitrogen": 0}, "what": "one periodic stack of amorphous Al₀.₉Y₀.₁O₁.₅ and monolayer MoS₂, with two interfaces", "formula": "Al47Mo12Y5H8O82S24", "method": "A stack is periodic, with one perfect trigonal prismatic sheet of 12 formula units between the two faces of a film of the insulator. The film was melted and quenched alone by the learned potential PET-MAD, with every mass set to 25 u, and four hydrogens on each face, which extra anions balance (two H₂O in an oxide). Restraints kept it within 21 Å, the anions apart, and each hydrogen on an anion near its face. That potential, with D3's dispersion, laid the sheet on the film and set the stack's height. Then r²SCAN+rVV10 relaxed its atoms for up to about eight steps at Γ, and r²SCAN at one other k-point lined up the sheet and the film's middle by the potentials at their atoms. The insulator's edges are medians over 6 cells of the glass alone, which PET-MAD quenched and r²SCAN relaxed. They are from PBE0 with 1/ε∞ of exact exchange, in one snapshot of PET-MAD's zero-point and 300 K vibrations. The sheet is cut from the 2H crystal, as r²SCAN+rVV10 relaxes that. Its edges are the free sheet's in HSE06, each moved as spin–orbit coupling moves r²SCAN's. The code is our DFT code, but for the crystal, the spin–orbit shifts and the glass's ε∞, which are VASP's.", "check_against_measurements": {"summary": "This method failed its check, against 20 barriers for holes by photoemission on MoS₂ and WS₂ of one or more layers. A change of insulator was 1.31 eV off (root mean square), where 0.5 was allowed and predicting no change gives 1.28. The values were 1.0 eV off, and the worst, one each of TiO₂ and ZnO, 2.5 eV. Three changes of channel on silica were 0.95 eV off, against 0.57. Six conduction edges by internal photoemission were from 0.4 eV too low to 1.4 eV too high. These figures are from before hydrogen was tethered to the anions in the melt. The channel's gap, which the barrier for electrons subtracts, is unchecked, as are the density, the permittivity and the bonds.", "properties": {}}, "caveats": ["The barriers rest on the dipoles of the film's faces, which the potential and the assumed amount of hydrogen set, and the standard errors leave that out. The potential feels no long-range field, and nothing keeps a film unpolarised. So a stack's barriers are for the film's middle, between faces whose own can differ by 2 eV. An insulator that is grown on a sheet may meet it quite differently, and its screening of the sheet's gap isn't included.", "A stack has a gap if r²SCAN gives it over 0.3 eV at its one k-point. The others are averaged in, and the mean is unsound if they are the majority.", "By our own rule, a cell is partly crystallised if its cations' strongest Bragg peak is over half a perfect crystal's. Glassy ones have 0.15 to 0.4 of it, and some lie between.", "The hybrid's gaps of these glasses can miss those of real films by about 2 eV either way. Silica's is 9.9 eV against a measured 8.9 (Afanas'ev and Stesmans, 2000).", "The quick quench leaves defects in some films, such as molecules of water, or silicon with under four anions."], "against_photoemission": "This very pair wasn't compared. In the check's Al₂O₃ on monolayer MoS₂, the insulator's conduction edge over the channel's valence edge is 0.31 eV above one group's measured value, and the barrier for holes is 0.61 eV below one group's measured value. In the check's Al₂O₃ on multilayer MoS₂, the barrier for holes is within 0.1 eV of the median of 2 series of measurements (whose values span 0.0 eV). This design may miss by another amount.", "this_stack": {"electron_barrier_ev": 3.027, "hole_barrier_ev": 1.93, "r2scan_gap_at_one_k_point_ev": 2.117}, "mean_of_all_stacks": {"electron_barrier_ev": 2.237, "hole_barrier_ev": 2.722, "percent_with_a_gap": 100.0}, "partly_crystallised": false, "strongest_bragg_peak_of_the_cations": 0.197, "closest_pair_across_without_hydrogen": {"atoms": "S–O", "angstrom": 2.83}, "hydrogens_on_no_anion": 0, "oxygens_with_two_or_more_hydrogens": 0, "quench_ps": 13.8, "structure_from_learned_potential": {"lattice_angstrom": [[11.0, 0.0, 0.0], [-5.5, 9.526, 0.0], [0.0, 0.0, 24.596]], "sites_fractional": [["Mo", 0.1667, 0.6737, 0.0633], ["S", 0.8315, 0.3404, 0.0007], ["S", 0.8333, 0.3406, 0.1264], ["Mo", 0.3311, 0.0066, 0.0648], ["S", 0.9992, 0.6742, 0.0006], ["S", 1.0, 0.6735, 0.1269], ["Mo", 0.1659, 0.1736, 0.0637], ["S", 0.8334, 0.8407, 0.0009], ["S", 0.834, 0.8423, 0.1273], ["Mo", 0.3339, 0.5069, 0.0631], ["S", 0.9998, 0.1728, 0.0], ["S", 0.9998, 0.1748, 0.1266], ["Mo", 0.5001, 0.841, 0.0641], ["S", 0.1676, 0.508, 0.9994], ["S", 0.1687, 0.5079, 0.125], ["Mo", 0.4988, 0.3417, 0.0645], ["S", 0.166, 0.0067, 0.001], ["S", 0.1647, 0.0076, 0.1276], ["Mo", 0.6672, 0.6744, 0.0646], ["S", 0.3328, 0.3394, 0.0005], ["S", 0.3318, 0.341, 0.1271], ["Mo", 0.8337, 0.0076, 0.0636], ["S", 0.5016, 0.675, 0.0014], ["S", 0.4993, 0.6738, 0.1273], ["Mo", 0.6662, 0.1735, 0.064], ["S", 0.3334, 0.8423, 0.0011], ["S", 0.3323, 0.8395, 0.1275], ["Mo", 0.8325, 0.5072, 0.0639], ["S", 0.4981, 0.1745, 0.0026], ["S", 0.4996, 0.1745, 0.1274], ["Mo", 0.9996, 0.8408, 0.0641], ["S", 0.6654, 0.5074, 0.0012], ["S", 0.6666, 0.5077, 0.1276], ["Mo", 0.0003, 0.3403, 0.0628], ["S", 0.6661, 0.0071, 0.0006], ["S", 0.6674, 0.0077, 0.1271], ["O", 0.9566, 0.1639, 0.3411], ["O", 0.2767, 0.1032, 0.8361], ["Y", 0.3738, 0.9271, 0.5227], ["O", 0.766, 0.3033, 0.5922], ["Al", 0.0415, 0.9934, 0.6734], ["O", 0.4517, 0.9366, 0.8061], ["Al", 0.7472, 0.4492, 0.7729], ["Al", 0.7048, 0.1653, 0.5431], ["O", 0.8888, 0.9872, 0.6387], ["O", 0.7391, 0.7626, 0.8063], ["Al", 0.6129, 0.556, 0.3304], ["O", 0.0931, 0.6759, 0.6854], ["O", 0.3767, 0.4144, 0.7206], ["Y", 0.0372, 0.0189, 0.3495], ["Al", 0.1101, 0.5259, 0.6942], ["O", 0.6964, 0.6029, 0.3945], ["O", 0.9405, 0.1603, 0.7997], ["O", 0.6248, 0.5987, 0.6776], ["O", 0.1142, 0.4745, 0.6253], ["O", 0.9714, 0.5763, 0.3248], ["O", 0.1572, 0.9327, 0.2938], ["O", 0.4576, 0.7829, 0.894], ["O", 0.5157, 0.0952, 0.8836], ["O", 0.3913, 0.607, 0.6152], ["O", 0.1918, 0.2332, 0.3889], ["Al", 0.9343, 0.3353, 0.622], ["Al", 0.7715, 0.2758, 0.7108], ["O", 0.4321, 0.4664, 0.3495], ["Al", 0.8144, 0.9624, 0.8089], ["Al", 0.0845, 0.0228, 0.4861], ["O", 0.3625, 0.9142, 0.7022], ["O", 0.2919, 0.6302, 0.7214], ["O", 0.1368, 0.6827, 0.4578], ["O", 0.7559, 0.3697, 0.4084], ["O", 0.0169, 0.794, 0.3808], ["O", 0.2801, 0.871, 0.3701], ["O", 0.8554, 0.3182, 0.3083], ["Al", 0.7083, 0.209, 0.4356], ["O", 0.1032, 0.1095, 0.7326], ["O", 0.2097, 0.9673, 0.4718], ["Y", 0.6993, 0.4744, 0.6132], ["Al", 0.6389, 0.5539, 0.4667], ["Al", 0.4859, 0.3283, 0.7305], ["O", 0.5182, 0.5586, 0.8805], ["Al", 0.356, 0.577, 0.3531], ["O", 0.6754, 0.4426, 0.3057], ["Al", 0.4125, 0.0745, 0.822], ["O", 0.0914, 0.1773, 0.5109], ["Al", 0.4018, 0.6252, 0.8646], ["O", 0.6396, 0.4501, 0.5254], ["Y", 0.5688, 0.7785, 0.5703], ["O", 0.6695, 0.3749, 0.7057], ["Al", 0.446, 0.5115, 0.6559], ["O", 0.4542, 0.3947, 0.6105], ["O", 0.9386, 0.2124, 0.5752], ["O", 0.4613, 0.9796, 0.3023], ["O", 0.9654, 0.944, 0.821], ["O", 0.8207, 0.2007, 0.4866], ["O", 0.8744, 0.6117, 0.7892], ["O", 0.9669, 0.96, 0.4328], ["Al", 0.335, 0.213, 0.6112], ["O", 0.6996, 0.9884, 0.2844], ["Al", 0.5054, 0.281, 0.5047], ["Y", 0.4871, 0.8239, 0.736], ["O", 0.9206, 0.6523, 0.5878], ["Al", 0.0519, 0.4895, 0.2886], ["Al", 0.4492, 0.7155, 0.4604], ["O", 0.314, 0.5815, 0.4222], ["O", 0.727, 0.9572, 0.7477], ["O", 0.9532, 0.3464, 0.8782], ["Al", 0.9099, 0.7821, 0.7784], ["O", 0.0438, 0.3642, 0.4326], ["Al", 0.0084, 0.2823, 0.5032], ["O", 0.7258, 0.0337, 0.8545], ["Al", 0.8404, 0.2196, 0.8329], ["Al", 0.7898, 0.1379, 0.325], ["Al", 0.3738, 0.3036, 0.3867], ["O", 0.9133, 0.424, 0.6818], ["O", 0.1752, 0.4644, 0.3308], ["O", 0.8928, 0.8264, 0.7076], ["Al", 0.0089, 0.0959, 0.5793], ["Al", 0.7555, 0.0201, 0.6796], ["O", 0.8262, 0.6999, 0.4786], ["Al", 0.8093, 0.4284, 0.3445], ["Al", 0.8733, 0.7534, 0.5456], ["O", 0.5876, 0.99, 0.5612], ["Al", 0.0218, 0.2143, 0.7373], ["O", 0.1843, 0.686, 0.2779], ["O", 0.6273, 0.8462, 0.6583], ["O", 0.132, 0.9054, 0.6517], ["O", 0.4083, 0.1913, 0.672], ["O", 0.4613, 0.633, 0.7942], ["O", 0.133, 0.4656, 0.5232], ["Al", 0.2408, 0.5939, 0.5758], ["O", 0.7788, 0.3014, 0.7845], ["O", 0.4787, 0.175, 0.7634], ["Al", 0.1336, 0.0342, 0.7951], ["O", 0.3838, 0.157, 0.5522], ["O", 0.581, 0.1729, 0.4895], ["O", 0.8117, 0.8575, 0.3517], ["Al", 0.5991, 0.5985, 0.8126], ["O", 0.6242, 0.6686, 0.2804], ["O", 0.4713, 0.3607, 0.4478], ["Al", 0.0826, 0.7383, 0.6198], ["O", 0.3736, 0.7119, 0.5237], ["Al", 0.5435, 0.9486, 0.8671], ["Al", 0.4847, 0.9169, 0.3724], ["O", 0.4923, 0.762, 0.3477], ["O", 0.6383, 0.1041, 0.6883], ["O", 0.6608, 0.0853, 0.3803], ["O", 0.5745, 0.6747, 0.4822], ["Al", 0.1024, 0.7604, 0.322], ["O", 0.735, 0.7268, 0.5892], ["O", 0.3843, 0.1758, 0.3497], ["O", 0.04, 0.4341, 0.2227], ["Al", 0.6668, 0.8265, 0.3102], ["Al", 0.1572, 0.8275, 0.4263], ["O", 0.8946, 0.1974, 0.6873], ["O", 0.9922, 0.935, 0.547], ["O", 0.4683, 0.8805, 0.4433], ["O", 0.5849, 0.4421, 0.7901], ["O", 0.1173, 0.3935, 0.7392], ["Al", 0.2945, 0.4977, 0.7616], ["Al", 0.8505, 0.7766, 0.4105], ["O", 0.2215, 0.7533, 0.5819], ["O", 0.1145, 0.8757, 0.7678], ["Al", 0.1837, 0.8438, 0.7109], ["Al", 0.7495, 0.7754, 0.6614], ["Al", 0.0902, 0.3101, 0.3741], ["O", 0.1535, 0.1468, 0.6237], ["Al", 0.1537, 0.5377, 0.4576], ["Al", 0.4746, 0.0921, 0.7004], ["O", 0.2398, 0.4887, 0.8385], ["Al", 0.3287, 0.0177, 0.3211], ["H", 0.5447, 0.9992, 0.2807], ["H", 0.9702, 0.3388, 0.2154], ["H", 0.6832, 0.4415, 0.2668], ["H", 0.2565, 0.7341, 0.2513], ["H", 0.9331, 0.412, 0.8959], ["H", 0.1434, 0.4379, 0.8527], ["H", 0.5584, 0.557, 0.915], ["H", 0.5068, 0.1323, 0.9183]]}, "structure_after_r2scan": {"lattice_angstrom": [[11.0, 0.0, 0.0], [-5.5, 9.526, 0.0], [0.0, 0.0, 24.596]], "sites_fractional": [["Mo", 0.1951, 0.7277, 0.0663], ["S", 0.8614, 0.3953, 0.0032], ["S", 0.8614, 0.3941, 0.1297], ["Mo", 0.3608, 0.0607, 0.0673], ["S", 0.0278, 0.728, 0.0033], ["S", 0.0286, 0.7273, 0.1304], ["Mo", 0.1946, 0.2273, 0.0668], ["S", 0.8611, 0.8934, 0.0036], ["S", 0.8625, 0.8959, 0.1309], ["Mo", 0.3621, 0.5617, 0.0669], ["S", 0.0285, 0.2273, 0.0029], ["S", 0.0278, 0.2275, 0.1295], ["Mo", 0.5284, 0.8945, 0.0671], ["S", 0.1959, 0.5614, 0.0026], ["S", 0.1951, 0.5617, 0.1295], ["Mo", 0.5278, 0.3948, 0.0673], ["S", 0.1945, 0.0605, 0.0034], ["S", 0.1945, 0.0611, 0.1308], ["Mo", 0.6954, 0.7282, 0.0681], ["S", 0.3612, 0.3944, 0.0036], ["S", 0.3609, 0.3945, 0.1306], ["Mo", 0.8615, 0.0609, 0.0664], ["S", 0.5306, 0.7282, 0.0045], ["S", 0.5278, 0.7281, 0.1313], ["Mo", 0.6949, 0.2278, 0.0664], ["S", 0.3619, 0.895, 0.0036], ["S", 0.3609, 0.8935, 0.1306], ["Mo", 0.8613, 0.5611, 0.0669], ["S", 0.5271, 0.2278, 0.0039], ["S", 0.5287, 0.2278, 0.1305], ["Mo", 0.0283, 0.8945, 0.0671], ["S", 0.6942, 0.5619, 0.0039], ["S", 0.6951, 0.5605, 0.1311], ["Mo", 0.0286, 0.3947, 0.0662], ["S", 0.6943, 0.0604, 0.003], ["S", 0.6955, 0.0619, 0.1302], ["O", 0.9489, 0.1505, 0.3398], ["O", 0.2674, 0.0899, 0.8371], ["Y", 0.3664, 0.913, 0.5215], ["O", 0.759, 0.2903, 0.591], ["Al", 0.0343, 0.9806, 0.6729], ["O", 0.4416, 0.9237, 0.8061], ["Al", 0.7397, 0.4366, 0.7723], ["Al", 0.6976, 0.1526, 0.5417], ["O", 0.8818, 0.9741, 0.6383], ["O", 0.7313, 0.749, 0.8063], ["Al", 0.6072, 0.5429, 0.3291], ["O", 0.0857, 0.6628, 0.6851], ["O", 0.3697, 0.4015, 0.72], ["Y", 0.0284, 0.0041, 0.3477], ["Al", 0.1023, 0.5125, 0.6938], ["O", 0.6893, 0.5896, 0.3935], ["O", 0.9311, 0.1476, 0.8004], ["O", 0.617, 0.5859, 0.6773], ["O", 0.1075, 0.4626, 0.6247], ["O", 0.9666, 0.5618, 0.3216], ["O", 0.1498, 0.9201, 0.2925], ["O", 0.4419, 0.7682, 0.8943], ["O", 0.5076, 0.0836, 0.8838], ["O", 0.3847, 0.5948, 0.6142], ["O", 0.1854, 0.2184, 0.3864], ["Al", 0.9276, 0.3233, 0.6209], ["Al", 0.7645, 0.262, 0.7102], ["O", 0.4261, 0.4524, 0.348], ["Al", 0.8057, 0.9481, 0.8088], ["Al", 0.0772, 0.0084, 0.4851], ["O", 0.3546, 0.9015, 0.7017], ["O", 0.285, 0.6171, 0.7206], ["O", 0.1295, 0.6664, 0.4553], ["O", 0.7563, 0.3567, 0.4063], ["O", 0.0086, 0.7777, 0.3791], ["O", 0.2724, 0.8577, 0.3687], ["O", 0.8445, 0.3011, 0.3042], ["Al", 0.7034, 0.1955, 0.434], ["O", 0.0944, 0.0966, 0.7325], ["O", 0.201, 0.951, 0.4707], ["Y", 0.692, 0.461, 0.6123], ["Al", 0.6322, 0.5409, 0.4658], ["Al", 0.4785, 0.3161, 0.7296], ["O", 0.5123, 0.55, 0.8807], ["Al", 0.3506, 0.5625, 0.3531], ["O", 0.6697, 0.4294, 0.3049], ["Al", 0.4031, 0.0619, 0.8218], ["O", 0.0845, 0.1629, 0.51], ["Al", 0.393, 0.6125, 0.8638], ["O", 0.6325, 0.437, 0.5244], ["Y", 0.5629, 0.7668, 0.5694], ["O", 0.6619, 0.3614, 0.7054], ["Al", 0.439, 0.4992, 0.6548], ["O", 0.4471, 0.3817, 0.6099], ["O", 0.9331, 0.1998, 0.5748], ["O", 0.4522, 0.9637, 0.3005], ["O", 0.9573, 0.9307, 0.8206], ["O", 0.8142, 0.1855, 0.4855], ["O", 0.8675, 0.599, 0.789], ["O", 0.9606, 0.9456, 0.4316], ["Al", 0.3286, 0.2001, 0.6102], ["O", 0.6934, 0.9742, 0.2822], ["Al", 0.4989, 0.2679, 0.5034], ["Y", 0.4792, 0.8118, 0.7347], ["O", 0.9134, 0.6384, 0.5869], ["Al", 0.0537, 0.4809, 0.2866], ["Al", 0.4432, 0.7028, 0.4598], ["O", 0.3089, 0.5665, 0.4221], ["O", 0.7192, 0.9431, 0.7475], ["O", 0.9321, 0.3256, 0.8814], ["Al", 0.9017, 0.7691, 0.7779], ["O", 0.0386, 0.3489, 0.432], ["Al", 0.0019, 0.2682, 0.5025], ["O", 0.7142, 0.0166, 0.8546], ["Al", 0.8276, 0.2033, 0.8331], ["Al", 0.7821, 0.1235, 0.3229], ["Al", 0.3675, 0.2892, 0.3852], ["O", 0.9058, 0.4101, 0.6811], ["O", 0.1702, 0.4524, 0.3307], ["O", 0.8853, 0.813, 0.7072], ["Al", 0.0026, 0.0825, 0.5786], ["Al", 0.7481, 0.0066, 0.6794], ["O", 0.8199, 0.6861, 0.4776], ["Al", 0.8047, 0.4129, 0.3417], ["Al", 0.8657, 0.7393, 0.5448], ["O", 0.5802, 0.9775, 0.56], ["Al", 0.0126, 0.201, 0.7378], ["O", 0.1797, 0.6757, 0.2752], ["O", 0.62, 0.8336, 0.6576], ["O", 0.1235, 0.8913, 0.6514], ["O", 0.4018, 0.1788, 0.671], ["O", 0.4534, 0.6208, 0.794], ["O", 0.1266, 0.4516, 0.5224], ["Al", 0.2343, 0.5809, 0.575], ["O", 0.7706, 0.2881, 0.7841], ["O", 0.4676, 0.1614, 0.763], ["Al", 0.1256, 0.0214, 0.7951], ["O", 0.378, 0.1439, 0.5511], ["O", 0.576, 0.1614, 0.4877], ["O", 0.8034, 0.8435, 0.3507], ["Al", 0.5911, 0.5855, 0.812], ["O", 0.6192, 0.6553, 0.2787], ["O", 0.465, 0.3471, 0.4463], ["Al", 0.0751, 0.7246, 0.6192], ["O", 0.3668, 0.6993, 0.5228], ["Al", 0.5318, 0.9338, 0.8669], ["Al", 0.4771, 0.9029, 0.3711], ["O", 0.4839, 0.7475, 0.3457], ["O", 0.6298, 0.0907, 0.6882], ["O", 0.6534, 0.0705, 0.3788], ["O", 0.5688, 0.6624, 0.4814], ["Al", 0.0952, 0.7472, 0.3201], ["O", 0.7279, 0.713, 0.5886], ["O", 0.3815, 0.1625, 0.3487], ["O", 0.0452, 0.412, 0.2231], ["Al", 0.6595, 0.8126, 0.3086], ["Al", 0.1485, 0.8117, 0.4249], ["O", 0.8862, 0.1835, 0.6876], ["O", 0.9846, 0.921, 0.546], ["O", 0.4602, 0.8661, 0.4419], ["O", 0.5771, 0.4292, 0.7898], ["O", 0.1095, 0.3802, 0.7391], ["Al", 0.2873, 0.4843, 0.7606], ["Al", 0.8433, 0.7626, 0.4096], ["O", 0.2139, 0.7399, 0.581], ["O", 0.1078, 0.8639, 0.7674], ["Al", 0.1757, 0.8306, 0.7105], ["Al", 0.7424, 0.7624, 0.6608], ["Al", 0.0835, 0.2956, 0.3729], ["O", 0.1471, 0.1327, 0.623], ["Al", 0.1477, 0.5225, 0.4567], ["Al", 0.4666, 0.0794, 0.7001], ["O", 0.2327, 0.4726, 0.838], ["Al", 0.3215, 0.0042, 0.3198], ["H", 0.5358, 0.9867, 0.2787], ["H", 0.9667, 0.3184, 0.2206], ["H", 0.6666, 0.4153, 0.2662], ["H", 0.2656, 0.7277, 0.2552], ["H", 0.9147, 0.3979, 0.8941], ["H", 0.1367, 0.4207, 0.8518], ["H", 0.5559, 0.5525, 0.9149], ["H", 0.4978, 0.1235, 0.9173]]}, "definitions": "The barrier for holes is the channel's valence edge less the insulator's, and that for electrons is the insulator's conduction edge less the channel's. By our own rule, the glass's valence edge passes over one filled level for every 20 anions, which in oxides usually puts it 0.2 to 0.7 eV under the highest, and with nitrogen can put it further. Its conduction edge passes over up to as many empty levels that are spread over fewer than ten atoms.", "run_times": ["r²SCAN and HSE06 on the channel in our DFT code, 2 runs (3 to 12 atoms): 8 to 30 s each on 16 vCPUs (AMD EPYC, Intel Xeon).", "melt, quench and vibrations of the glass with PET-MAD, 6 runs (120 atoms): 1,290 to 1,602 s each on 4 vCPUs (Intel Xeon).", "r²SCAN relaxation of the glass in our DFT code, 6 runs (120 atoms): 128 to 296 s each on 16 vCPUs (AMD EPYC, Intel Xeon).", "levels of the glass in our DFT code, once with HSE06 and twice with dielectric-dependent PBE0, 6 runs (120 atoms): 147 to 430 s each on 16 vCPUs (AMD EPYC, Intel Xeon).", "melt and quench of the film with PET-MAD, 16 runs (142 atoms): 984 to 2,576 s each on 4 vCPUs (AMD EPYC, Intel Xeon).", "relaxation of the sheet on the film with PET-MAD and D3, 16 runs (178 atoms): 460 to 798 s each on 4 vCPUs (AMD EPYC, Intel Xeon).", "r²SCAN+rVV10 relaxation of the stack in our DFT code, 16 runs (178 atoms): 43 to 178 s each on 16 vCPUs (AMD EPYC, Intel Xeon)."]}